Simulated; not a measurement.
{"formula": "RbTlWCl6", "space_group": "P-31c", "property": "refractive index and optical absorption", "method": {"name": "r²SCAN+U+rVV10 by independent particles, moved to HSE06's gap, without excitons, local fields, phonons or spin–orbit coupling", "program": "dft", "known_error": "We have no test on magnets, and in our tests on 54 other crystals with direct gaps over 1.2 eV, it missed the refractive index measured below the gap by 3% on average."}, "notes": ["In a magnet one shift for all transitions is crude, and those within an ion's own shell, which colour many such crystals, are missing. With Tl, spin–orbit coupling could lower the edge by anything from almost nothing to about 1.2 eV, and no value from this spectrum is corrected for that. If p, d or f levels of Tl and W form a band edge, spin–orbit coupling mixes them, which can brighten a weak or forbidden transition, though not one that parity forbids.", "Spin–orbit coupling, which is left out, may change the gap and this spectrum.", "The onsets share the error of HSE06's gap. In our one test on a magnet of a 4d or 5d metal HSE06's gap was about 2 eV wider than the measured one, and in 44 magnetic insulators of 3d metals it missed by 0.7 eV on average.", "Coordinates of k are in the reciprocal axes of the conventional cell.", "The remaining notes are on the crystal's structure and ground state.", "The magnetic orders were compared without spin–orbit coupling, which is strong on W, and can change which is lowest.", "r²SCAN+U+rVV10 can choose the wrong magnetic order, or give one to a crystal that really has none."], "caution": "The crystal's structure or ground state is in some doubt; see the notes after the results.", "structure": {"cell": {"a": 7.721, "c": 10.814}, "sites": [["Rb", "2c", "1/3", "2/3", 0.25], ["Tl", "2b", 0, 0, 0], ["W", "2d", "2/3", "1/3", 0.25], ["Cl", "12i", 0.0818, 0.4103, 0.622]], "relaxed_in": "r²SCAN+U+rVV10 (U = 3 eV on W)", "starting_structure": "a calculated one from the Alexandria database"}, "values": {"refractive_index_at_long_wavelengths": 1.93, "electronic_permittivity": 3.72, "refractive_index_at_589_nm": 2.03, "refractive_index_at_589_nm_by_polarisation": {"across c": 2.04, "along c": 2.02}, "birefringence_at_long_wavelengths": 0.044, "birefringence_at_589_nm": 0.021, "abbe_number": null, "onset_of_direct_absorption_at_1_per_μm_eV": 2.49, "onset_above_band_gap_eV": 1.11, "onset_of_direct_absorption_at_10_per_μm_eV": 3.29, "direct_absorption_at_589_nm_per_μm": 0, "efficiency_of_an_ideal_solar_cell_0.5_μm_thick_by_direct_absorption_percent": 7.6}, "ground_state": {"method": "r²SCAN+U+rVV10", "program": "dft", "energy_above_hull_meV_per_atom": 97, "magnetic_order": "antiferromagnetic", "kind_of_order_is_decided_in_this_method": false}, "notes_on_the_results": {"notes": ["Every transition is moved down by 0.21 eV, which makes the least direct gap 1.54 eV, as in HSE06. The band gap in HSE06 is 1.38 eV, and without phonons nothing is absorbed between the two.", "The transition across r²SCAN+U+rVV10's least direct gap, at a point near k = (0.33, 0.33, 0.23), is forbidden or nearly so: its Kane energy 2|p|²/m is under 0.01 eV. No transition at that point up to 3.0 eV higher has a mean Kane energy of 1 eV.", "Direct absorption that is under 1 per μm, but can still matter in a thick piece, begins at the least direct gap of 1.54 eV.", "Up to 9 eV, the mean ε₂, smoothed by 0.1 eV, has 5 peaks, of which the lowest in energy and the most prominent are 0.46 at 2.7 eV, 2.1 at 3.4 eV, 2.8 at 4.4 eV and 3.5 at 6.1 eV.", "The mean index rises by 0.1549 from 656 to 486 nm, for an Abbe number of 6.7, which doesn't count, since the crystal absorbs at or near those wavelengths.", "Sunlight (AM1.5G) offers 33.7 mA/cm² above the band gap of 1.38 eV, of which a film 500 nm thick on a mirror, with no reflection at its front, absorbs 7.9 by direct transitions. With only the radiative loss of a perfect absorber with that gap, a film's efficiency would be 7.6%.", "The remaining notes are on the crystal's structure and ground state.", "The magnetic order is undecided, since the lowest states are too close to rank with confidence. The spins lie 7.0 Å or more apart and hardly couple, so they would be paramagnetic at all but the lowest temperatures.", "The gap depends on the order: in r²SCAN+U+rVV10 and on the same k-points, another state, with a net moment of 2.0 μB per formula unit, has a gap that is 0.26 eV narrower.", "The gap in r²SCAN+U+rVV10 may be too narrow, but a U on Mo or W can also open a gap in a crystal that is really a metal."]}, "run_times": {"this_property": ["HSE06 single point with band energies (18 atoms, 18 k-points, bands at 4 k-points, spin-polarised): 4.4 min on 16 vCPUs (Intel Xeon).", "HSE06 single point with band energies (18 atoms, 18 k-points, bands at 4 k-points, spin-polarised): 2.5 min on 32 vCPUs (Intel Xeon).", "PBEsol+U single point, 2 runs (18 atoms, 2×2×2 k-mesh, spin-polarised): 12 to 16 s each on 4 vCPUs (Intel Xeon).", "PBEsol+U search for the lowest filling of the orbitals (18 atoms, 2×2×2 k-mesh, spin-polarised, light settings): 99 s on 4 vCPUs (Intel Xeon).", "r²SCAN+U+rVV10 single point with independent-particle optics (18 atoms, 81 k-points, 185 bands, k·p interpolation between the k-points, spin-polarised): 2.4 min on 16 vCPUs (Intel Xeon).", "r²SCAN+U+rVV10 single point with independent-particle optics (18 atoms, 81 k-points, 1 k-point for the optics, 45 empty bands, spin-polarised): 2.3 min on 16 vCPUs (Intel Xeon).", "Together these used 3.9 vCPU-hours."]}}